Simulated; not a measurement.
{"formula": "Ru2TiGe", "space_group": "Fm-3m", "property": "relaxed structure and ground state", "method": {"name": "revPBE+D3", "program": "dft", "in_general": "The crystal is relaxed with density functional theory in a plane-wave PAW code, using revPBE+D3, with spin. That is revPBE, a GGA functional, with the D3(BJ) correction for dispersion forces. DFT starts from a learned potential's guess (PET-MAD or PET-OMat) where that lies near the starting structure, and from the starting structure too where the guess goes far. A few collinear magnetic orders are tried wherever a moment survives, and the relaxation keeps the starting symmetry unless such an order lowers it. All this is at 0 K, for perfectly ordered crystals, without zero-point energy, spin–orbit coupling or a Hubbard U."}, "structure": {"cell": {"a": 5.987}, "sites": [["Ru", "8c", 0.25, 0.25, 0.25], ["Ti", "4a", 0, 0, 0], ["Ge", "4b", 0.5, 0.5, 0.5]], "relaxed_in": "revPBE+D3", "starting_structure": "a calculated one from the Materials Cloud three-dimensional crystals database, as copied in the data set Massive Atomic Diversity", "before_relaxation": {"space_group": "Fm-3m", "cell": {"a": 6.007}, "sites": [["Ru", "8c", 0.25, 0.25, 0.25], ["Ti", "4a", 0, 0, 0], ["Ge", "4b", 0.5, 0.5, 0.5]]}}, "values": {"volume_Å3_per_atom": 13.41, "density_g_per_cm3": 9.99, "formation_energy_eV_per_atom": -0.798, "band_gap_eV": 0.0, "magnetic_order": "none"}, "notes_on_the_results": {"notes": ["Relaxed Ru₂TiGe: space group Fm-3m, 4 atoms in the primitive cell, 13.41 Å³ per atom, 9.99 g/cm³", "Neighbours: Ru has 4 Ti at 2.59 Å, 4 Ge at 2.59 Å and 6 Ru at 2.99 Å. Ti has 8 Ru at 2.59 Å and 6 Ge at 2.99 Å. Ge has 8 Ru at 2.59 Å and 6 Ti at 2.99 Å.", "Formation energy: −0.798 eV per atom, from hcp Ru (space group P6_3/mmc), ω-Ti (space group P6/mmm; revPBE+D3 puts this form 19 meV per atom lower than hcp Ti) and Ge (space group Fd-3m).", "Magnetism: no moments. No lower state came from starting with parallel spins.", "Band gap (revPBE+D3): none, as the valence and conduction bands overlap, by at least 0.18 eV. The density of states at the Fermi level, averaged over about 0.1 eV, is 0.03 per eV per atom."]}, "run_times": {"this_calculation": ["revPBE+D3 single point, 4 runs (4 atoms): from 3 s (6×6×6 k-mesh, spin-polarised) to 4 s (9×9×9 k-mesh, spin-polarised, light settings) on 4 vCPUs (AMD EPYC), summing to 14 s.", "revPBE+D3 relaxation, 2 runs (4 atoms): 4 s (9×9×9 k-mesh, 5 steps) and 7 s (16×16×16 k-mesh, 4 steps) on 4 vCPUs (AMD EPYC).", "revPBE+D3 single point with band energies, 3 runs (4 atoms, 9×9×9 k-mesh): from 3 s (bands at 5 k-points) to 5 s (bands at 413 k-points) on 4 vCPUs (AMD EPYC), summing to 12 s.", "s-dftd3, D3 dispersion energies at several volumes (4 atoms): 1 s on 4 vCPUs (Intel Xeon).", "Together these used 2.5 vCPU-minutes."]}}